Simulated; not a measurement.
{"formula": "ZnGeF6", "space_group": "R-3", "property": "lattice thermal conductivity", "of": {"temperature_K": 300}, "method": {"name": "the phonons' Boltzmann equation with three-phonon, four-phonon and isotope scattering, and wave-like tunnelling between branches, on forces from r²SCAN", "program": "The DFT code, phono3py 4.13 and FourPhonon 1.3, with our own scripts for the force constants", "known_error": "In our test of r²SCAN near 300 K on 44 crystals that are bonded in three dimensions, it lay typically 13% above single crystals' measured values and 50% above polycrystals', and one in ten was off by a factor of 2."}, "notes": ["The crystal is taken as perfectly ordered, and any mixing of its elements on one kind of site, as in a solid solution, would usually lower the conductivity, and greatly if their masses differ widely.", "The conductivity is a mean over directions, for the perfect lattice as it is at 0 K, whether or not that survives to this temperature.", "The force constants were fitted to the forces in 170 randomly displaced supercells, with Born charges found by perturbation theory with r²SCAN.", "The strongest bonds set the cubic forces' share, which says little of a loosely held atom.", "The carriers' medians are weighted by the heat that each mode carries, and that of the free path needn't be the product of the other two. These medians follow whichever modes still carry the heat, so more scattering can raise them.", "Branches are counted from the lowest at each wavevector.", "The phonons' mesh has 1,089 wavevectors, and a listed mode's share of the heat is that of all its equivalent wavevectors together. The modes nearest Γ also stand for the longer waves that the mesh misses, so their shares, and those of the lowest frequencies, depend on the mesh.", "Tunnelling between branches is in the conductivity, and is left out of the shares of the heat and of the medians.", "Wavevectors q are in the reciprocal axes of the conventional cell.", "The remaining notes are on the crystal's structure and ground state.", "The gap of a halide in r²SCAN is typically 25 to 35% too narrow, by our tests."], "structure": {"cell": {"a": 4.96, "c": 13.279}, "sites": [["Zn", "3a", 0, 0, 0], ["Ge", "3b", 0, 0, 0.5], ["F", "18f", 0.0226, 0.3869, 0.2451]], "relaxed_in": "r²SCAN", "starting_structure": "a calculated one, made by putting other elements into a structure from the Materials Project or the Crystallography Open Database and relaxing it with the learned potential PET-OMat"}, "values": {"conductivity_W_per_m_K": 5.7, "conductivity_by_axis_W_per_m_K": {"a": 5.0, "b": 5.0, "c": 6.9}, "isotopically_pure_conductivity_W_per_m_K": 5.7, "conductivity_in_100_nm_grains_W_per_m_K": 4.3, "conductivity_by_axis_within_one_100_nm_grain_W_per_m_K": {"a": 3.9, "b": 3.9, "c": 5.1}, "frequency_below_which_heat_is_carried_in_100_nm_grains_cm-1": {"50%": 70, "90%": 178}, "percent_of_heat_by_the_lowest_three_branches_in_100_nm_grains": 84, "lattice_thermal_diffusivity_mm2_per_s": 2.0, "isochoric_heat_capacity_MJ_per_m3_K": 2.84, "heat_carriers": {"median_free_path_nm": 19, "median_speed_km_per_s": 3.0, "median_lifetime_ps": 6.8, "percent_of_heat_capacity_that_carries_half_the_heat": 1.7}, "frequency_below_which_heat_is_carried_cm-1": {"50%": 62, "90%": 140}, "percent_of_heat_by_frequency_cm-1": {"0 to 50": 39, "50 to 100": 45, "100 to 150": 6, "150 to 200": 3, "200 to 250": 1, "250 to 300": 0, "over 300": 5}, "percent_of_heat_by_branch": {"1": 39, "2": 33, "3": 16, "4": 1, "5": 1, "6": 2, "7 to 24": 8}, "modes_that_carry_the_most_heat": [{"branch": 1, "at": "q = (1/11, 0, 0)", "equivalent_wavevectors": 6, "frequency_cm-1": 19, "speed_km_per_s": 3.8, "lifetime_ps": 57, "percent_of_heat": 5.9}, {"branch": 2, "at": "q = (1/11, 0, 0)", "equivalent_wavevectors": 6, "frequency_cm-1": 22, "speed_km_per_s": 4.4, "lifetime_ps": 35, "percent_of_heat": 4.9}, {"branch": 3, "at": "q = (1/11, 0, 0)", "equivalent_wavevectors": 6, "frequency_cm-1": 31, "speed_km_per_s": 5.1, "lifetime_ps": 16, "percent_of_heat": 3.0}, {"branch": 2, "at": "q = (0, 1/11, 1/3)", "equivalent_wavevectors": 6, "frequency_cm-1": 30, "speed_km_per_s": 3.6, "lifetime_ps": 27, "percent_of_heat": 2.5}, {"branch": 3, "at": "q = (0, 0, 1/3)", "equivalent_wavevectors": 2, "frequency_cm-1": 41, "speed_km_per_s": 4.8, "lifetime_ps": 24, "percent_of_heat": 1.8}, {"branch": 1, "at": "q = (0, 1/11, 1/3)", "equivalent_wavevectors": 6, "frequency_cm-1": 25, "speed_km_per_s": 2.5, "lifetime_ps": 37, "percent_of_heat": 1.7}, {"branch": 1, "at": "q = (1/11, 0, 1/3)", "equivalent_wavevectors": 6, "frequency_cm-1": 23, "speed_km_per_s": 2.1, "lifetime_ps": 49, "percent_of_heat": 1.7}, {"branch": 2, "at": "q = (1/11, 1/11, 1/3)", "equivalent_wavevectors": 6, "frequency_cm-1": 38, "speed_km_per_s": 3.5, "lifetime_ps": 18, "percent_of_heat": 1.3}], "heat_capacity_weighted_anharmonic_linewidth_percent_of_frequency": 2.9, "cubic_forces_at_classical_thermal_displacements_percent_of_harmonic": 16, "four_phonon_percent_of_heat_carrying_phonons_scattering": 11, "tunnelling_percent_of_conductivity": 6}, "ground_state": {"method": "r²SCAN", "program": "dft", "energy_above_hull_meV_per_atom": 0, "magnetic_order": "none"}, "notes_on_the_results": {"notes": ["The conductivity would be 12% higher without four-phonon scattering, and 1% higher in the relaxation-time approximation.", "Our own correction for the longest sound waves, which phono3py's mesh samples poorly, gives 10% of the conductivity.", "The grains' walls are taken to scatter every phonon. The conductivity in grains includes 0.32 W/(m K) of tunnelling, which was calculated again with the walls' scattering added to the modes' widths. The values by axis within one grain include tunnelling.", "Tunnelling isn't calculated again for the mean values without four-phonon scattering and with one isotope of each element, but is held at 0.32 W/(m K).", "By the fitted force constants, the lowest optical mode at Γ is 131 cm⁻¹, with 100% of its kinetic energy on F; and the lowest mode of the waves that double the cell, at q = (0, 1/2, 1), is 68 cm⁻¹, with 35% of its kinetic energy on F, 34% on Zn and 31% on Ge. A mode can be low because its atoms are heavy, so these shares needn't show which atom is held most loosely.", "A separate calculation of its harmonic spectrum, by frozen waves, found no imaginary mode at its own wavevectors."]}, "run_times": {"this_property": ["Drawing of randomly displaced supercells: 2 s on 4 vCPUs (AMD EPYC).", "r²SCAN single point, 174 runs: from 7 s (24 atoms, 12 k-points) to 22 s (40 atoms, 12 k-points) on 4 vCPUs (AMD EPYC), summing to 38 min.", "r²SCAN DFPT permittivity and Born charges with their ground state (8 atoms, 100 k-points, further k-points of its own for the field's response): 11 s on 4 vCPUs (AMD EPYC).", "phono3py and FourPhonon, phonon Boltzmann transport with three-phonon scattering and randomly sampled four-phonon processes, after a fit of force constants to given forces (8 atoms, 1,089 three-phonon q-points): 3.7 min on 16 vCPUs (AMD EPYC).", "Together these used 3.5 vCPU-hours."]}}